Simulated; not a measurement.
{"formula": "CdSeO4", "space_group": "Pmn2_1", "property": "Bader charges", "method": {"name": "r²SCAN, with Bader's analysis of the density", "program": "our DFT code", "known_error": "In our tests on over 100 crystals, our DFT code's and VASP's mean charges of an element differed by 0.01 e in the median, and by about 0.3 e at most, in perchlorates, where our DFT code's match a calculation with all the electrons."}, "notes": ["A Bader charge is not an oxidation state: in a salt it's usually smaller, and in an alloy it also counts how the atoms share the space.", "Our own script averages the atoms' charges, and gives any maximum of the density on a bond between two like atoms of a non-metal or metalloid to those atoms.", "The remaining notes are on the crystal's structure and ground state.", "The gap in r²SCAN is typically 20 to 30% too narrow, by our tests."], "structure": {"cell": {"a": 6.602, "b": 4.948, "c": 4.968}, "sites": [["Cd", "2a", 0, 0.1024, 0], ["Se", "2a", 0, 0.653, 0.4604], ["O", "2a", 0, 0.3308, 0.3901], ["O", "2a", 0, 0.6895, 0.7883], ["O", "4b", 0.1958, 0.8082, 0.3179]], "relaxed_in": "r²SCAN", "starting_structure": "a calculated one from the Materials Cloud three-dimensional crystals database, as copied in the data set Massive Atomic Diversity"}, "values": {"mean_charges_e": {"Cd": 1.46, "Se": 2.97, "O": -1.11}, "mean_basin_volumes_Å3": {"Cd": 14.8, "Se": 8.1, "O": 14.6}}, "ground_state": {"method": "r²SCAN", "program": "our DFT code", "energy_above_hull_meV_per_atom": 8, "magnetic_order": "none"}, "notes_on_the_results": {"notes": ["The remaining notes are on the crystal's structure and ground state.", "The crystal lies 8 meV per atom above another structure of this formula, one from the Materials Project in space group Cmcm."]}, "run_times": {"this_property": ["Our DFT code, r²SCAN single point with Bader charges (12 atoms, 240 k-points): 17 s on 4 vCPUs (AMD EPYC)."]}}